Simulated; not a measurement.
{"property": "formation energy and charge levels of a defect in a 2D semiconductor or insulator", "host": "monolayer InSe (GaSe type)", "formula": "InSe", "defect": "Sn on a site of In", "symbol": "Sn_In", "series": ["Atoms on a site of In, in monolayer InSe, with what is put in changing", "Monolayers with Sn on the site of a cation, with the host changing"], "method": "Plane-wave PAW DFT in our DFT code, on a free-standing monolayer that repeats only in its plane, with no symmetry and no vibrations. r²SCAN+rVV10 made 59 rough relaxations in a cell of 36 sites at one k-point, from different sites, remade bonds, random moves and net spins, and from the lowest neutral shapes among 120 relaxations in the learned potential PET-MAD and in another. r²SCAN+rVV10 relaxed the lowest few at each charge in the main cell of 144 sites at Γ, and HSE06, which has no dispersion here, relaxed the lowest few of those, and each charge's shape at the next. r²SCAN+rVV10 also tried HSE06's lowest. rev-vdW-DF2 relaxed only r²SCAN+rVV10's lowest, or failing that HSE06's. Each of these three functionals has its own lattice, which is held. Forces were brought under 0.025 eV/Å. The charges from −2 to +2 were tried. The screened hybrid is a single point on HSE06's structure. It is r²SCAN with a share of exact exchange that follows the sheet's calculated screening, from 14% at short range to 100% at long range. Spin–orbit coupling is only in the values that name it, which are single points with any moment along the normal. Each listed charge's lowest state in the main cell was tested by our DFT code's search for lower electronic states. A charged cell is corrected to a lone defect by our own form of the dielectric-slab correction (after Komsa and others, Phys. Rev. X 4, 031044), with r²SCAN+rVV10's static polarisabilities and the far atoms' potentials.", "lab_check_and_known_error": "This kind missed its lab check for levels, sites and ionisation energies, and passed it for the type of doping. The levels were measured by tunnelling in Mo and W dichalcogenides on substrates, while these sheets are free, and are themselves uncertain by 0.1 to 0.35 eV. With spin–orbit shifts added, HSE06's one-electron levels missed 21 measured depths by 0.30 eV on average (14% of the gap, against a mark of 10%), mostly by being shallower, and ordered 87% of clearly different pairs rightly. Its charge transition levels missed 12 by 0.29 eV (15%), the screened hybrid's by 0.27 (14%), and both ordered only 55% rightly. HSE06 had the measured type of doping in 24 of 26 cases, and the site, shape or spin in 10 of 14, some of them measured on thicker crystals, and two hosts' ionisation energies missed by 3% on average. Before doubtful measurements were set aside those were 25 of 29, 10 of 15 and, for three hosts, 6%. No formation energy was checked against a measurement. In r²SCAN+rVV10, and mostly in Mo and W dichalcogenides, a cell about twice as large moved formation energies and levels by 0.02 eV on average (under 1% of the mean energy or gap), though a shallow carrier's can move by 0.2. In that functional VASP repeated 49 formation energies to 0.02 eV on average (0.7% of their mean size), and 99 levels to under 0.01 eV (0.3% of the gap). In 59 cases from across this kind, a search with three times the starts found an HSE06 state that was over 0.1 eV lower (4% of a typical gap) at 10 of 195 charges, by up to 0.85 eV, though at none in a Mo or W dichalcogenide.", "definitions": "A defect counts as named while its guests stay near their sites and no other atom leaves its own by most of a bond. Other defects of the same atoms, such as swaps, weren't searched in full. Charge transition levels are thermodynamic, between the lowest shapes and spins found at each charge, and include the weakly screened energy of charging a sheet in vacuum. Of the band gaps, only the screened hybrid's and G₀W₀'s have that energy too, so a level just beyond another method's edge (a negative depth) can be inside a free sheet's gap. The screened hybrid's depths can be a few tenths of an eV too large, as its gap is mostly wider than G₀W₀'s and lacks spin–orbit coupling. A substrate or a dielectric would narrow the gap, and make donors and acceptors shallower. A carrier spreads over the cell if its mean weight on the outer half of the atoms is over 60% of that on all. A charge that is only such a carrier isn't counted, and a method that doesn't hold a charge has no value for its levels. A defect that is positive at mid-gap acts as a donor, and one that is negative as an acceptor, while a neutral one may still be a deep trap. There two charges are given where a level lies within 0.1 eV, and a neutral defect's spread carrier counts as given up. The screening length is 2π times the in-plane polarisability. One-electron levels are Kohn–Sham eigenvalues above that method's valence band, aligned by the far atoms with no charge correction. They're among the ten bands on either side of the last filled one, less those that spread over the cell. Without spin or spin–orbit coupling each holds two electrons. HSE06's solid reservoirs have r²SCAN+rVV10's cells, which are scaled to its own minimum unless they hold layers, chains or molecules. In a limit that is rich in one of the host's elements, the monolayer sets the other's, and no further compound is considered. A method in which the monolayer is unstable against its elements has no such limits. Heights count from the bent sheet, and nearest atoms are in Å from the defect's middle, with z along the normal. Moments are Hirshfeld's. A small v is a vacancy.", "notes": ["At the charge +2, r²SCAN+rVV10 didn't hold a further hole at the defect.", "At the charge -2, r²SCAN+rVV10 didn't hold a further electron at the defect.", "In HSE06 the charge -1 is stable over less than 0.15 eV, which is within the method's error."], "host_values": {"lattice_constants_Å": {"HSE06": [4.039], "r²SCAN+rVV10": [4.007], "rev-vdW-DF2": [4.049]}, "bonds_in_HSE06_Å": {"In–Se": [2.65], "In–In": [2.8]}, "band_gap_eV": {"HSE06": 2.27, "screened hybrid": 3.18, "r²SCAN+rVV10": 2.07, "rev-vdW-DF2": 1.46, "r²SCAN+rVV10 with spin–orbit coupling": 2.05, "G₀W₀ from r²SCAN, on HSE06's structure": 3.02}, "valence_band_from_the_vacuum_eV": {"HSE06": -6.43, "screened hybrid": -6.95, "r²SCAN+rVV10": -6.27, "rev-vdW-DF2": -6.16, "r²SCAN+rVV10 with spin–orbit coupling": -6.24}, "static_screening_length_in_r²SCAN+rVV10_Å": 40.1, "carriers_trapped_by_the_perfect_sheet": {"about": "In the same cells and methods, the sheet with no defect was searched for a pair of holes or of electrons that traps itself, from joined atoms and broken bonds, and in HSE06 for a single carrier, from a few distortions. A positive depth means that they are lower trapped than in the band, and a negative one that the state is metastable. No barrier to trapping was calculated, and none of this was checked against a measurement.", "states": [{"carriers": "a hole", "structure_in_HSE06": "No bond is made or broken. The largest moment is 0.09 μB, on Se.", "transition": "(+1/0)", "above_the_valence_band_eV": {"HSE06": -0.24, "screened hybrid": 0.2}}, {"carriers": "two holes", "structure_in_HSE06": "One In lies 1.09 Å outwards from a site of In, with 3 Se at 2.52 Å. One In lies 1.09 Å outwards from a site of In, with 3 Se at 2.52 Å. Those two sites are 2.80 Å apart, one above the other.", "transition": "(+2/0)", "above_the_valence_band_eV": {"HSE06": -0.41, "screened hybrid": -0.05, "r²SCAN+rVV10": -0.74}}]}, "formation_energy_eV_per_formula_unit": {"HSE06": -1.29, "r²SCAN+rVV10": -1.2, "rev-vdW-DF2": -0.89}}, "formation_energy_when_neutral_eV": {"caution": "Some of these results are doubtful; see the notes after them.", "from α-Sn and solid In (I4/mmm)": {"HSE06": 1.5, "r²SCAN+rVV10": 1.47, "rev-vdW-DF2": 1.0}, "on the two limits": "They are lower bounds, since a guest's own compounds with the host's elements may form first, which can raise them by several eV.", "In-rich, with Sn from α-Sn": {"HSE06": 1.5, "r²SCAN+rVV10": 1.47, "rev-vdW-DF2": 1.0}, "Se-rich, with Sn from α-Sn": {"HSE06": 0.21, "r²SCAN+rVV10": 0.28, "rev-vdW-DF2": 0.11}, "notes_on_the_results": {"caution": ["In rev-vdW-DF2 a carrier spreads over the cell, unlike in HSE06."]}}, "charge_with_the_Fermi_level_at_mid_gap": {"HSE06": "+1", "screened hybrid": "+1", "r²SCAN+rVV10": "+1", "rev-vdW-DF2": "+1"}, "charges_stable_within_the_gap": {"HSE06": [1, 0, -1], "screened hybrid": [1, 0, -1]}, "charge_transition_levels": [{"transition": "(+1/0)", "caution": "Some of these results are doubtful; see the notes after them.", "from_the_vacuum_eV": {"HSE06": -4.71, "screened hybrid": -4.78, "r²SCAN+rVV10": -4.79, "rev-vdW-DF2": -5.1, "r²SCAN+rVV10 with spin–orbit coupling": -4.78}, "above_the_valence_band_eV": {"HSE06": 1.72, "screened hybrid": 2.16, "r²SCAN+rVV10": 1.48, "rev-vdW-DF2": 1.05, "r²SCAN+rVV10 with spin–orbit coupling": 1.46}, "below_the_conduction_band_eV": {"HSE06": 0.55, "screened hybrid": 1.02, "r²SCAN+rVV10": 0.59, "rev-vdW-DF2": 0.41, "r²SCAN+rVV10 with spin–orbit coupling": 0.59}, "notes_on_the_results": {"caution": ["In rev-vdW-DF2 a carrier spreads over the cell, unlike in HSE06."]}}, {"transition": "(0/-1)", "caution": "Some of these results are doubtful; see the notes after them.", "from_the_vacuum_eV": {"HSE06": -4.3, "screened hybrid": -4.31, "r²SCAN+rVV10": -4.32, "rev-vdW-DF2": -4.45, "r²SCAN+rVV10 with spin–orbit coupling": -4.31}, "above_the_valence_band_eV": {"HSE06": 2.14, "screened hybrid": 2.63, "r²SCAN+rVV10": 1.95, "rev-vdW-DF2": 1.71, "r²SCAN+rVV10 with spin–orbit coupling": 1.93}, "below_the_conduction_band_eV": {"HSE06": 0.13, "screened hybrid": 0.54, "r²SCAN+rVV10": 0.12, "rev-vdW-DF2": -0.25, "r²SCAN+rVV10 with spin–orbit coupling": 0.12}, "notes_on_the_results": {"caution": ["In rev-vdW-DF2 a carrier spreads over the cell, unlike in HSE06."]}}], "agreement_of_the_methods": "HSE06, r²SCAN+rVV10 and rev-vdW-DF2 agree on the sign of the formation energy from the elements, and span 0.50 eV, or 33% of the largest. HSE06, screened hybrid, r²SCAN+rVV10 and rev-vdW-DF2 agree on its charge at mid-gap. From the vacuum, the 4 functionals' (+1/0) levels span 0.39 eV, or 17% of HSE06's gap. From the vacuum, the 4 functionals' (0/-1) levels span 0.15 eV, or 7% of HSE06's gap.", "states": [{"charge": 1, "method": "HSE06", "net_spin_μB": 0, "structure": "One Sn lies 0.07 Å inwards from a site of In, with 3 Se at 2.60 Å and 1 In at 2.89 Å.", "Bader_charges_e": ["Sn +0.84"], "one_electron_levels_in_the_gap_eV": {"HSE06": [], "r²SCAN+rVV10 with spin–orbit coupling": ["1.91 (×2): empty"]}, "charge_correction_eV": 0.68, "nearest_atoms": ["Sn 0.00 0.00 1.27", "Se 0.00 2.27 2.54", "Se -1.96 -1.13 2.54", "Se 1.96 -1.13 2.54", "In 0.00 0.00 -1.62", "In 2.08 3.52 1.35", "In -2.08 3.52 1.35", "In 2.01 -3.56 1.36", "In -2.01 -3.56 1.35", "In -4.09 0.04 1.35", "In 4.09 0.04 1.35"]}, {"charge": 0, "method": "HSE06", "net_spin_μB": 1, "structure": "One Sn lies 0.16 Å sideways from a site of In, with 3 Se at 2.66 (×2) and 2.78 Å and 1 In at 2.99 Å.", "largest_moments_μB": ["Se 0.21", "In 0.20", "Sn 0.16", "Se 0.10", "Se 0.10"], "Bader_charges_e": ["Sn +0.77"], "one_electron_levels_in_the_gap_eV": {"HSE06": ["1.52: up, filled, 53% on Se, 29% on In, 18% on Sn", "2.17: down, empty, 57% on Se, 36% on In, 7% on Sn"], "r²SCAN+rVV10 with spin–orbit coupling": ["1.41: filled", "1.89: empty"]}, "nearest_atoms": ["Sn 0.00 0.00 1.41", "Se -1.99 -1.32 2.59", "Se 1.98 -1.33 2.60", "Se 0.00 2.35 2.90", "In 0.00 -0.37 -1.56", "In 1.99 3.37 1.49", "In -2.00 3.37 1.49", "In -2.01 -3.65 1.29", "In 2.00 -3.65 1.29", "In -4.03 -0.15 1.35", "In 4.03 -0.15 1.36"], "next_states_found": [{"higher_by_eV": {"HSE06": 0.02}, "net_spin_μB": 1, "structure": "One Sn lies 0.12 Å outwards from a site of In, with 3 Se at 2.71 Å and 1 In at 3.04 Å."}]}, {"charge": -1, "method": "HSE06", "net_spin_μB": 0, "structure": "One Sn lies 0.29 Å sideways from a site of In, with 3 Se at 2.72 (×2) and 3.04 Å and 1 In at 3.00 Å. The sheet bends by 0.2 Å across the cell.", "Bader_charges_e": ["Sn +0.72"], "one_electron_levels_in_the_gap_eV": {"HSE06": ["0.01: filled, 66% on Se, 33% on In", "0.08 (×2): filled, 66% on Se, 34% on In", "1.35: filled, 53% on Se, 31% on In, 16% on Sn"], "r²SCAN+rVV10 with spin–orbit coupling": ["0.02 (×2): filled", "0.07 (×2): filled", "0.10 (×2): filled", "1.30 (×2): filled"]}, "charge_correction_eV": 0.68, "nearest_atoms": ["Sn 0.00 0.00 1.46", "Se -1.98 -1.46 2.60", "Se 1.97 -1.47 2.61", "In -0.01 -0.79 -1.43", "Se -0.01 2.45 3.26", "In 1.90 3.24 1.67", "In -1.92 3.24 1.67", "In -2.00 -3.72 1.22", "In 1.99 -3.72 1.22", "In -4.00 -0.29 1.34", "In 3.98 -0.29 1.35"]}], "lowest_neutral_shapes_of_the_search": [{"method": "r²SCAN+rVV10, roughly, in the small cell", "above_the_lowest_eV": 0.0, "net_spin_μB": 1, "structure": "One Sn lies 0.35 Å sideways from a site of In, with 3 Se at 2.68 and 2.71 (×2) Å and 1 In at 2.96 Å."}, {"method": "r²SCAN+rVV10, roughly, in the small cell", "above_the_lowest_eV": 0.64, "net_spin_μB": 1, "structure": "One In lies 2.02 Å outwards from a site of In, with 3 Se at 2.64 Å. One Sn lies 0.39 Å inwards from a site of In, with 3 Se at 2.71 and 2.73 (×2) Å. Those two sites are 2.78 Å apart, one above the other."}], "run_times": ["r²SCAN+rVV10 single point in our DFT code (36 atoms): 12 s on 4 vCPUs (AMD EPYC).", "r²SCAN+rVV10 rough relaxations of the search, up to eight in turn, in our DFT code, 14 runs (36 atoms): 43 to 1,753 s each on 4 vCPUs (AMD EPYC, Intel Xeon).", "relaxations with a learned potential, and not DFT (36 atoms): 10 s on one shared H100.", "relaxations with the learned potential PET-MAD, and not DFT (36 atoms): 100 s on 16 vCPUs (AMD EPYC).", "r²SCAN+rVV10 single point in our DFT code, 5 runs (144 atoms): 79 to 117 s each on 16 vCPUs (AMD EPYC).", "r²SCAN+rVV10 relaxation in our DFT code, 7 runs (144 atoms): 117 to 968 s each on 16 vCPUs (AMD EPYC, Intel Xeon).", "HSE06 single point in our DFT code (144 atoms): 15 s on one H200.", "HSE06 relaxation in our DFT code, 7 runs (144 atoms): 15 to 31 s each on one H200.", "HSE06 relaxation in our DFT code, 2 runs (144 atoms): 18 to 30 s each on one H100.", "HSE06 search for a lower electronic state in our DFT code, 3 runs (144 atoms): 51 to 55 s each on one H200.", "r²SCAN+rVV10 search for a lower electronic state in our DFT code, 2 runs (144 atoms): 185 to 320 s each on 16 vCPUs (AMD EPYC).", "screened hybrid single point in our DFT code (144 atoms): 53 s on one H200.", "screened hybrid single point with a search for a lower electronic state in our DFT code, 3 runs (144 atoms): 71 to 162 s each on one H200.", "rev-vdW-DF2 single point in our DFT code (144 atoms): 48 s on 16 vCPUs (AMD EPYC).", "rev-vdW-DF2 relaxation with a search for a lower electronic state in our DFT code, 3 runs (144 atoms): 98 to 412 s each on 16 vCPUs (AMD EPYC).", "r²SCAN+rVV10 spin–orbit single point in our DFT code (144 atoms): 18 s on one H200.", "r²SCAN+rVV10 spin–orbit single point with a search for a lower electronic state in our DFT code, 3 runs (144 atoms): 19 to 47 s each on one H200.", "HSE06 search for a lower electronic state in our DFT code, in which at least one calculation stopped for want of memory (144 atoms): 1,354 s on 16 vCPUs (Intel Xeon).", "HSE06 search for a lower electronic state in our DFT code (144 atoms): 683 s on 60 vCPUs (AMD EPYC).", "r²SCAN+rVV10 search for a lower electronic state in our DFT code, in which at least one calculation stopped for want of memory (144 atoms): 183 s on 16 vCPUs (AMD EPYC).", "r²SCAN+rVV10 search for a lower electronic state in our DFT code (144 atoms): 16 s on one H200."]}